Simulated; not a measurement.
{"fragment": "P2", "formula": "P2", "face": "tetragonal WSi₂(112)", "about": "Part of a survey of atoms and small clusters of C, B, Si and P, some with N or O, which a precursor or co-reactant might leave in the thermal atomic layer deposition of WSi2 on itself. The slab was cut from the crystal at rev-vdW-DF2's lattice (a = 3.226, c = 7.858 Å), and is 8.4 Å thick, with its lowest 57% of atoms held and Si outermost. In rev-vdW-DF2 it had the lowest surface energy of 19 endings of 9 low-index faces that aren't polar, each in its smallest cell, at chemical potentials midway between those of the film's equilibria with its two neighbouring solids. In rev-vdW-DF2's tests of this slab with Cl, CO and an adatom, a finer k-mesh than the energies' moved an energy of adsorption by up to 0.005 eV (0.3%), a wider cell (where the site was the same) by 0.04 eV (2.4%), and more held layers by 0.09 eV (5.5%), where the percentages are of those energies' mean size. Its outer atoms shift off their symmetric places, in patterns that lie within 0.02 eV a cell of one another. The film is taken to be this form of the crystal, though it may grow in another, or be amorphous.", "method": "Plane-wave PAW DFT. rev-vdW-DF2 made the structures and vibrations, from starts that learned potentials proposed, and r²SCAN+rVV10, optB88-vdW and RPBE are single points on those structures. optB88-vdW is close kin to rev-vdW-DF2, so their agreement shows little, and RPBE has no dispersion, so it binds large fragments too weakly. A star marks what is adsorbed. Each fragment is alone in its cell on a clean face, where a film that grows is crowded and rough. Energies are electronic, with no zero-point energy unless they say so. The slab is W24Si60, with its lowest 48 atoms held, in a cell of 1.24 nm² by 22.5 Å, with a dipole correction. Its k-mesh is 2×2 shifted for structures and 3×3 for energies, which are extrapolated from a Gaussian smearing of 0.2 eV. Each energy had a search for lower electronic states. rev-vdW-DF2's also tested for a magnet, and the other methods have spin only where it found one. Free molecules and solids were relaxed in rev-vdW-DF2 too, in cells and meshes of their own, and each method has one cutoff for them and the slab. Atoms count as bonded within 1.22 times the sum of their covalent radii plus 0.1 Å, and hollows of different stacking aren't told apart. Wavenumbers are with the slab held still, so by the reduced mass the stretch of a bond to one of its atoms is too low, by up to about half where that atom is much the lighter.", "search": "The learned potential PET-MAD relaxed 40 starts, which were made by docking it at random sites. It then tried 16 changes to the lowest. Another learned potential relaxed 48 more starts. DFT relaxed 3 of the proposed structures.", "known_errors": ["Against 9 binding energies of H, O and small molecules on Ru, Rh and Ir, derived from measurements, the mean absolute error was 0.33 eV (29% of the mean size) in rev-vdW-DF2, 0.49 (43%) in r²SCAN+rVV10, 0.33 (29%) in optB88-vdW and 0.29 (25%) in RPBE. In rev-vdW-DF2, all of them were too strong. RPBE's error is mostly that of NH₃ and two alkanes, which it binds too weakly or not at all. In rev-vdW-DF2, 7 differences between them of over 0.2 eV (0.61 on average) were 25% off, and 100% had the right sign. So rev-vdW-DF2 missed our pass mark (0.2 eV and 25%, with differences under 50% off and 85% right in sign). Trends between faces are barely tested. No measured case had a halogen, a precursor or a large ligand, or was on Mo or a compound.", "No measured case had B, Si, P, a bare cluster or a C–C scission, and the error in an energy of formation grows with each atom.", "A random 75 early fragments were searched again, about three times as hard and from another seed. In rev-vdW-DF2 that found a state over 0.1 eV lower (3% of a mean formation energy) in 6 of them, by at most 0.8 eV. The larger ones among them had had about 50 to 65 starts on PET-MAD, where later ones have 112."], "first_starts_that_became_something_else_on_PET-MAD": {"2 P*": 5}, "formation_energy_eV": {"reaction": "2 PH3(g) → P2* + 3 H2(g)", "rev-vdW-DF2": -1.99, "r²SCAN+rVV10": -2.05, "optB88-vdW": -1.88, "RPBE": -1.3, "range": "0.75 eV, 42% of their mean size (0.17 eV without RPBE)", "signs": "agree"}, "formation_energy_per_atom_eV": {"rev-vdW-DF2": -1.0, "r²SCAN+rVV10": -1.03, "optB88-vdW": -0.94, "RPBE": -0.65}, "in_rev-vdW-DF2": {"bonded": "P to 1 Si and 1 W; P to 2 Si and 1 W", "bonds_to_the_slab_Å": {"P1–Si(s)": [2.23], "P1–W(s)": [2.6], "P2–Si(s)": [2.3, 2.32], "P2–W(s)": [2.72]}, "own_bonds_Å": {"P1–P2": 2.23}, "bader_charge_e": -1.3, "bader_charges_e": {"P1": -0.54, "P2": -0.76}, "work_function_eV": {"clean": 4.63, "with_it": 4.62}, "d_band_centre_of_the_bonded_atoms_when_clean_eV": -0.31, "largest_move_of_a_slab_atom_Å": 0.64, "wavenumbers_cm-1": "139 195 262 280 326 387", "poses_and_their_eV_above_it_on_the_structures_mesh": [["P to 1 Si and 1 W; P to 2 Si and 1 W", 0.0], ["P to 2 Si; P to 1 Si and 1 W", 0.67]], "structure_Å": "P1 0.00 0.00 1.25; P2 0.08 2.23 1.20; W(s) 0.13 0.92 -1.18; Si(s) -1.83 -0.34 0.01; Si(s) -0.86 3.49 -0.48; Si(s) 2.11 2.38 0.09"}, "doubts": ["Some of these results are doubtful; see the notes after them."], "notes_on_the_results": {"doubts": ["It moves distant atoms of the slab by up to 0.47 Å, so its energy may include a change of the face itself."]}, "run_times": ["a search for a fragment's poses with the learned potential PET-MAD (86 atoms): 200 s on 16 vCPUs (Intel Xeon).", "relaxations with a learned potential, and not DFT (86 atoms): 10 s on one shared H100.", "rev-vdW-DF2 relaxation of a slab, 4 runs (84 to 86 atoms): 26 to 128 s each on 16 vCPUs (AMD EPYC, Intel Xeon).", "rev-vdW-DF2 single point on a slab, with a search for lower electronic states, 3 runs (84 to 86 atoms): 18 to 300 s each on 16 vCPUs (AMD EPYC, Intel Xeon).", "r²SCAN+rVV10 single point on a slab, with a search for lower electronic states, 2 runs (84 to 86 atoms): 68 to 76 s each on 16 vCPUs (AMD EPYC).", "optB88-vdW single point on a slab, with a search for lower electronic states, 2 runs (84 to 86 atoms): 23 to 97 s each on 16 vCPUs (AMD EPYC, Intel Xeon).", "RPBE single point on a slab, with a search for lower electronic states, 2 runs (84 to 86 atoms): 18 to 25 s each on 16 vCPUs (AMD EPYC).", "rev-vdW-DF2 force constants of an adsorbate by finite differences in the DFT code (86 atoms): 165 s on 16 vCPUs (Intel Xeon)."]}